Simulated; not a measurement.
{"formula": "K5RhO4", "space_group": "Pmmn", "property": "orbital make-up of the electronic states", "method": {"name": "r²SCAN, with Löwdin's projections of the states", "program": "our DFT code", "known_error": "In our tests on 61 crystals, our DFT code and VASP agreed within 0.05 eV on a centre and 1 point on a share nine times in ten, but another choice of orbitals often changes a share by 10 to 60% of itself, and typically moves a centre by 0.1 eV, or by 0.3 for an early metal's d and 0.7 for a metal's p."}, "notes": ["Our DFT code projects the states on free atoms' orbitals, made orthogonal by Löwdin's method, and our own script averages over energy, so counts and shares are approximate.", "A shell's centre is the mean energy of the middle 80% of its filled states, over all its element's atoms, and its marks are the means around their 10% and 90% points. Its count includes its share of the bonds, so a formally empty shell has one too.", "What a shell has below the lowest energy that is counted, as in the 2s bands of N, O and F, is left out, so its count can be short.", "Energies are from the valence-band top, and states are counted down to −12 eV, or −17 for K 3p. A shell may have gaps between its marks, so its centre is a mean and needn't be a level. Weight in a distant band can pull a mark far out, and the centre too.", "The shares of the highest filled and the lowest empty state are means over any states that are degenerate with them. Those within 0.3 eV can differ, since a flatter band nearby can outweigh that state.", "The rest of the states lies in shells that aren't named, such as most elements' outer s, or in no orbital, as between the atoms. Most metals' empty p shells aren't projected on, so their neighbours' counts and shares take in part of that weight.", "The remaining notes are on the crystal's structure and ground state.", "r²SCAN can choose the wrong magnetic order, or give one to a crystal that really has none."], "caution": "The crystal's structure or ground state is in some doubt; see the notes after the results.", "structure": {"origin_choice": 2, "cell": {"a": 8.715, "b": 9.009, "c": 4.557}, "sites": [["K", "2a", 0.25, 0.25, 0.0221], ["K", "8g", 0.0715, 0.5654, 0.7426], ["Rh", "2b", 0.25, 0.75, 0.2385], ["O", "4e", 0.25, 0.5212, 0.2344], ["O", "4f", 0.5305, 0.25, 0.7679]], "relaxed_in": "r²SCAN", "starting_structure": "a calculated one from the Alexandria database"}, "values": {"filled_shells": {"K 3p": {"electrons_per_atom": 5.9, "centre_eV": -14.37, "lower_mark_eV": -15.0, "upper_mark_eV": -13.8}, "Rh 4d": {"electrons_per_atom": 7.3, "centre_eV": -3.06, "lower_mark_eV": -5.3, "upper_mark_eV": -0.5}, "O 2p": {"electrons_per_atom": 5.1, "centre_eV": -2.44, "lower_mark_eV": -4.6, "upper_mark_eV": -0.9}}, "shares_within_0.3_eV_of_the_valence_band_top_percent": {"O 2p": 48, "Rh 4d": 48, "the rest": 5}, "shares_within_0.3_eV_of_the_conduction_band_bottom_percent": {"Rh 4d": 58, "O 2p": 36, "the rest": 6}, "shares_of_the_highest_filled_state_percent": {"O 2p": 50, "Rh 4d": 46, "the rest": 4}, "shares_of_the_lowest_empty_state_percent": {"Rh 4d": 57, "O 2p": 36, "the rest": 6}}, "ground_state": {"method": "r²SCAN", "program": "our DFT code", "energy_above_hull_meV_per_atom": 23, "magnetic_order": "antiferromagnetic"}, "notes_on_the_results": {"notes": ["The highest energy at which K 3p holds most of the states is −13.58 eV, and the next band begins 7.95 eV above that.", "The remaining notes are on the crystal's structure and ground state.", "Without a U, the gap in r²SCAN of a compound with moments on an open d shell can be several times too narrow.", "The ground state leaves out spin–orbit coupling, which is strong on Rh, and can change or remove the moments, and with them the order and any gap."]}, "run_times": {"this_property": ["Our DFT code, r²SCAN single point with density of states (40 atoms, 4×4×4 k-mesh, 252-point k-mesh for the density of states, spin-polarised): 5.0 min on 16 vCPUs (Intel Xeon)."]}}